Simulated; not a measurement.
{"formula": "Ti2PdSi2", "space_group": "C2/m", "property": "plasma frequency and Fermi velocity", "method": {"name": "r²SCAN", "program": "The DFT code and BoltzTraP2 26.3.1", "known_error": "In our tests on 28 metals, its plasma frequencies missed the measured ones by 13% in the median and were mostly too high, most of all in the magnets Fe and FeSn, at 1.7 and 2.6 times the measured."}, "notes": ["BoltzTraP2 interpolated the bands from 3120 irreducible k-points. The sums over the Fermi surface are at 300 K, without spin–orbit coupling. The plasma frequency is Drude's, unscreened. All electrons are taken to have one mean free path λ, which isn't calculated. Correlations that make electrons heavier are left out."], "values": {"plasma_frequency_eV": 2.37, "rms_fermi_velocity_1e5_m_per_s": 2.42, "resistivity_times_mean_free_path_1e-16_ohm_m2": 23.1, "lowest_plasma_frequency_eV": 2.1, "highest_plasma_frequency_eV": 2.51, "resistivity_times_mean_free_path_along_best_axis_1e-16_ohm_m2": 21.1, "resistivity_times_mean_free_path_along_worst_axis_1e-16_ohm_m2": 27.7}, "structure": {"cell": {"a": 9.923, "b": 3.798, "c": 9.044, "beta": 118.2}, "sites": [["Ti", "4i", 0.0155, 0, 0.1859], ["Ti", "4i", 0.1895, 0, 0.5966], ["Pd", "4i", 0.2856, 0, 0.1391], ["Si", "4i", 0.3698, 0, 0.9249], ["Si", "4i", 0.4678, 0, 0.6116]], "relaxed_in": "r²SCAN", "starting_structure": "a calculated one from the Alexandria database"}, "ground_state": {"method": "r²SCAN", "program": "dft", "energy_above_hull_meV_per_atom": 76, "magnetic_order": "none"}, "notes_on_the_results": {"notes": ["The plasma frequency is 2.51 eV along [10−1], 2.47 along b and 2.10 at 7° from [101], with a root mean square of 2.37. On their own k-mesh, these sums have 0.55 states per eV and atom at the Fermi level.", "The resistivity times λ is 21.1 × 10⁻¹⁶ Ω m² at 11° from [10−1], 21.6 along b and 27.7 at 5° from [101], with a harmonic mean of 23.1.", "The remaining notes are on the crystal's structure and ground state.", "Another structure of this formula, one from Alexandria in space group P4/mbm, lies 43 meV per atom below the crystal."]}, "run_times": {"this_property": ["r²SCAN single point with band energies, 8 runs (10 atoms, 300 k-points): from 8 s (bands at 320 k-points) to 31 s (bands at 1,560 k-points) on 16 vCPUs, summing to 2.1 min.", "BoltzTraP2, band interpolation and Boltzmann transport, 4 runs (10 atoms, 5 bands): from 2 s (134 irreducible k-points) to 47 s (3,120 irreducible k-points) on 4 vCPUs (AMD EPYC), summing to 56 s.", "Together these used 37 vCPU-minutes."]}}